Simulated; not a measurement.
{"formula": "Pd8SnBi2", "space_group": "Immm", "property": "electric field gradients and quadrupole couplings", "method": {"name": "r²SCAN", "program": "our DFT code", "known_error": "In our tests on 74 crystals, 83 quadrupole couplings of various elements lay typically 10% from the measured ones, and within 25% four times in five, though small ones can be far off."}, "notes": ["The gradients are for atoms at rest. Vzz is the tensor's principal value of largest size. A coupling is the size of eQVzz/h, for the isotope's tabulated quadrupole moment Q (Stone, IAEA, INDC(NDS)-0833, 2021, and for Bi arXiv:2503.19488). A site's number counts its element's sites in the structure's order. The gradients are calculated with harder PAW data than usual, which can change the gradients at elements other than Bi by about a tenth.", "Spin–orbit coupling is left out, which can move the gradients at and beside Sn and Bi. In our tests it moved some heavy elements' by next to nothing, and Bi's in Bi₂Se₃ by over half."], "caution": "Some of these results are doubtful; see the notes after them.", "values": {"sites": {"Pd1": {"Vzz_1e21_V_per_m2": 5.71, "asymmetry": 0.64, "isotope": "105Pd", "quadrupole_coupling_size_MHz": 91.2, "highest_NQR_line_MHz": 25.6}, "Pd2": {"Vzz_1e21_V_per_m2": -6.02, "asymmetry": 0.16, "isotope": "105Pd", "quadrupole_coupling_size_MHz": 96.1, "highest_NQR_line_MHz": 28.7}, "Pd3": {"Vzz_1e21_V_per_m2": 4.45, "asymmetry": 0.01, "isotope": "105Pd", "quadrupole_coupling_size_MHz": 71.0, "highest_NQR_line_MHz": 21.3}, "Sn": {"Vzz_1e21_V_per_m2": -3.67, "asymmetry": 0.68}, "Bi": {"Vzz_1e21_V_per_m2": -19.3, "asymmetry": 0.46, "Vzz_axis": "along b", "isotope": "209Bi", "quadrupole_coupling_size_MHz": 197, "highest_NQR_line_MHz": 32.3}}}, "structure": {"cell": {"a": 3.99, "b": 8.04, "c": 12.165}, "sites": [["Pd", "4g", 0, 0.2429, 0], ["Pd", "4i", 0, 0, 0.1669], ["Pd", "8l", 0, 0.2506, 0.3357], ["Sn", "2b", 0, 0.5, 0.5], ["Bi", "4j", 0.5, 0, 0.3443]], "relaxed_in": "r²SCAN", "starting_structure": "a calculated one from the Alexandria database"}, "ground_state": {"method": "r²SCAN", "program": "our DFT code", "energy_above_hull_meV_per_atom": 28, "magnetic_order": "none"}, "notes_on_the_results": {"notes": ["At Bi, a coarser mesh of k-points changes the gradient by 7%.", "By Löwdin's projections, Bi's p orbital along the axis of Vzz holds 1.11 electrons, and the two across it 1.01 each on average. These counts move charge from anions to cations, so they compare only between sites with like neighbours, and to about 0.03 electron. In our tests an imbalance of under 0.2 electron followed the gradient poorly.", "The gradient at Pd1, Pd2 and Pd3 is what is left of large parts that cancel. In our repeats of gradients over 0.3 × 10²¹ V/m² that passed our other checks, our DFT code's and VASP's sizes differed by over a quarter at 3 of 36 sites of Pd and 12 of 55 of Pt.", "At Pd1, Pd2, Pd3 and Sn, a coarser mesh of k-points may change the gradient by up to a quarter, or by 0.04 × 10²¹ V/m² where it is small."]}, "run_times": {"this_property": ["Our DFT code, r²SCAN single point with electric field gradients (11 atoms, 1,080 k-points, 800 eV cutoff): 49 s on 16 vCPUs (Intel Xeon).", "Our DFT code, r²SCAN single point with electric field gradients (11 atoms, 432 k-points, 800 eV cutoff): 39 s on 4 vCPUs (AMD EPYC).", "Our DFT code, r²SCAN single point (11 atoms, 432 k-points): 32 s on 4 vCPUs (AMD EPYC).", "Together these used 18 vCPU-minutes."]}}